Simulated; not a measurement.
{"material": "amorphous SiO₂/largely crystalline HfO₂ with an oxide layer of Gd", "family": "dipole layers between amorphous silica and largely crystalline hafnia", "design": {"dopant": "Gd", "codopant": null, "share": 50}, "added_cations_1e14_per_cm2": {"Gd": 7.26}, "method": "Learned potentials made this structure. NEP89 quenched the two films, and PET-MAD relaxed them, and then, with every mass set to 25 u, melted the middle of the stack at 5000 K, held it at 3200 K for 4.5 ps, cooled it to 1400 K in 9 ps and then to 100 K, and relaxed it. r²SCAN in VASP at 420 eV (PAW, Γ point, dipole correction) then relaxed it for up to 12 steps, towards 0.12 eV/Å. Atoms tagged 0 stayed where the potentials put them, and those tagged 2 moved as one body. A threshold shift is the vacuum step of a blank, which is the same stack with a layer of HfO₂, less this stack's. The learned potential is poor for open 4f shells, so it melted Y in place of Gd, and only the DFT relaxation tells the two apart. There Gd is trivalent, with its 4f electrons held in the core, so their levels are left out of the gap. Our DFT code has no PAW file of Eu, Gd or Yb with 4f in the core, so VASP calculated these cells. The undoped ones are our DFT code's.", "check_against_measurements": "This method missed its check: for six elements, differences between mean shifts were 0.32 V off, where 0.25 was allowed and predicting no change gives 0.44. That supports a large change's direction, and not its size. The other quantities are unchecked. Measured with Gd alone, in other stacks: about −0.35 V from a cap of unknown dose, though +0.11 V without the gate's silicon overlayer (Caraveo-Frescas et al., Applied Physics Letters, 2012).", "limits": "There is no silicon channel, gate metal or fixed charge, and the layer was put at the interface by hand. The potentials have no explicit long-range electrostatics. PET-MAD's energies favour large dipoles more than r²SCAN's do, so it probably exaggerates differences between layers. The slab's free faces can set its gap. The melt's height is fixed by an assumed volume for each oxide, which the added thickness mostly repeats.", "note": "This is one small glass. Its step scatters from glass to glass by 0.6 to 1.2 V, depending on the layer, so only the mean of many is a prediction. A state's shares are of its weight inside VASP's PAW spheres, and another division would give other shares.", "zero_of_the_shifts": "The blank only adds HfO₂ to HfO₂, which should shift nothing, yet its vacuum step lies 0.26 ± 0.05 V from that of the stack with no layer, for an unknown cause. So the zero of these shifts is unsure by about that much, and those from the blank were mostly more negative than the measured ones.", "threshold_shift_of_all_cells_V": {"mean": -0.396, "standard_error": 0.07, "cells": 127, "mean_from_the_stack_with_no_layer": -0.132}, "r2SCAN": {"vacuum_step_hafnia_less_silica_eV": -1.195, "slab_gap_eV": 4.155, "highest_filled_state_shares": {"O": 0.95, "Si": 0.0, "Hf": 0.0, "Gd": 0.05}, "lowest_empty_state_shares": {"O": 0.14, "Si": 0.0, "Hf": 0.86, "Gd": 0.0}, "threshold_shift_V": -0.22, "largest_force_left_eV_per_angstrom": 0.36, "dopants": {"Gd": {"effective_coordination_number": 4.74, "oxygen_bond_angstrom": 2.256, "share_of_its_oxygens_on_Si": 0.5, "share_of_its_oxygens_on_Hf": 0.5}}, "Si_O_Si_bridges": 42, "oxygens_on_one_Si": 12, "O_O_bonds": 0}, "structure_from_the_learned_potentials": {"cell_angstrom": [10.5, 10.5, 29.0], "elements": "O O O O O Si Si O Si Si Si O Si Si O O O Si O Si Si O O Si Si Si O O O O O Si O O O O O O O O Si O O O Si O O O O O O O O Si O O O Si Si O Si Si Si O Si O Si O O O O O Hf O O O Hf O Hf O O O O O O O Hf O O O Hf Hf O O O O Hf O O O O O O Hf Hf O Hf O Hf O O Hf O O Hf Hf O O Hf O Hf O Hf O Hf O Hf O O Hf O Hf O O Hf O O O O O O O Hf Hf O Gd O Gd Gd O O Gd O Gd O Gd O O O Gd Gd O O O", "tags": "10101100000011110010110100110001001100111010000101011100101101001011011021122222121211221221222121211111111222211122211221121112221212122121121111111111111111111111", "positions_angstrom": [[9.958, 9.868, 12.802], [6.463, 9.793, 5.127], [8.638, 7.164, 11.106], [7.145, 3.904, 5.508], [6.366, 7.975, 11.98], [9.364, 0.893, 8.963], [5.062, 9.721, 5.965], [4.737, 3.018, 6.051], [2.286, 0.317, 6.044], [1.471, 7.931, 7.313], [6.609, 5.971, 8.4], [3.157, 4.156, 7.781], [0.952, 6.159, 12.973], [8.802, 5.562, 11.498], [1.248, 7.821, 8.941], [3.826, 4.294, 18.044], [5.326, 6.929, 8.025], [5.747, 4.28, 6.242], [0.844, 7.243, 14.128], [3.699, 2.698, 7.24], [0.206, 0.201, 11.653], [4.946, 2.863, 10.998], [3.79, 0.089, 5.408], [5.055, 7.721, 12.873], [8.681, 3.822, 6.076], [6.807, 9.943, 8.394], [10.066, 10.46, 10.114], [3.284, 8.265, 10.39], [4.597, 8.189, 5.855], [6.177, 4.528, 7.793], [0.676, 4.201, 8.42], [3.989, 2.049, 10.025], [8.748, 3.639, 7.695], [8.982, 10.395, 5.188], [10.023, 5.351, 12.594], [6.622, 6.189, 10.0], [1.889, 9.407, 6.756], [8.011, 6.479, 7.679], [9.673, 2.336, 9.616], [7.714, 0.704, 8.9], [2.182, 4.232, 9.06], [4.516, 2.015, 8.459], [4.379, 6.324, 12.578], [9.978, 0.842, 7.404], [9.97, 1.032, 5.788], [5.452, 10.163, 7.504], [8.366, 7.775, 5.365], [2.538, 2.9, 9.958], [2.732, 6.909, 7.061], [1.324, 6.924, 11.576], [0.962, 0.732, 5.18], [6.373, 2.574, 16.436], [3.879, 0.467, 10.533], [2.091, 7.154, 10.169], [9.45, 2.54, 5.428], [2.49, 1.681, 6.918], [4.114, 9.138, 12.618], [7.912, 9.303, 5.706], [3.239, 9.653, 11.255], [6.803, 8.867, 9.633], [9.066, 6.73, 6.42], [7.15, 7.646, 10.639], [4.341, 6.862, 6.716], [4.889, 5.607, 5.811], [5.328, 2.472, 15.164], [9.337, 5.275, 5.738], [9.706, 3.796, 8.978], [1.739, 10.046, 11.644], [0.046, 7.358, 6.75], [2.553, 5.631, 9.794], [9.23, 4.84, 10.101], [7.828, 9.237, 7.34], [9.496, 9.447, 22.333], [1.421, 5.768, 19.437], [6.188, 5.666, 16.648], [0.109, 0.697, 22.054], [6.827, 7.697, 23.424], [5.676, 2.447, 23.863], [4.236, 2.445, 22.344], [2.868, 9.439, 23.806], [9.036, 7.834, 18.093], [0.424, 5.948, 23.869], [9.027, 6.152, 16.085], [5.676, 5.95, 23.863], [5.031, 3.779, 14.29], [9.191, 4.401, 18.084], [6.828, 4.198, 23.429], [2.867, 5.942, 23.817], [3.518, 0.627, 17.976], [0.109, 4.195, 22.057], [9.493, 2.447, 22.336], [2.474, 7.609, 19.55], [2.831, 0.696, 21.858], [5.356, 4.195, 22.048], [2.868, 2.438, 23.822], [1.746, 4.829, 13.524], [9.495, 5.947, 22.332], [1.628, 2.429, 19.292], [0.424, 2.444, 23.873], [6.719, 9.37, 20.01], [4.085, 2.437, 20.118], [0.574, 10.452, 16.769], [9.26, 9.483, 20.189], [4.994, 2.491, 18.173], [10.421, 6.054, 17.66], [6.112, 0.946, 18.799], [10.325, 9.415, 18.353], [5.358, 7.693, 22.038], [4.239, 5.943, 22.343], [2.834, 7.683, 21.858], [8.115, 2.451, 23.801], [7.874, 7.657, 19.76], [6.393, 3.807, 18.75], [3.968, 7.656, 18.24], [1.576, 7.692, 23.443], [1.574, 4.192, 23.449], [8.084, 4.197, 21.844], [1.466, 2.602, 15.266], [5.32, 5.918, 18.458], [8.084, 0.701, 21.844], [6.825, 0.698, 23.427], [9.244, 6.021, 20.214], [2.603, 0.75, 19.804], [8.115, 9.448, 23.794], [2.596, 4.193, 19.708], [8.847, 2.61, 15.089], [7.885, 0.614, 19.75], [2.832, 4.185, 21.865], [0.425, 9.445, 23.87], [4.241, 9.444, 22.335], [2.545, 10.274, 15.008], [1.576, 0.693, 23.445], [8.689, 9.299, 15.426], [0.112, 7.698, 22.049], [8.098, 4.321, 19.76], [5.676, 9.447, 23.857], [8.116, 5.951, 23.796], [8.789, 2.424, 20.192], [8.086, 7.695, 21.842], [3.916, 5.897, 20.184], [6.73, 5.962, 19.916], [5.354, 0.697, 22.042], [2.131, 1.086, 16.349], [5.288, 9.419, 18.552], [6.442, 7.728, 18.197], [0.241, 9.191, 14.613], [1.075, 7.8, 17.99], [10.484, 3.146, 13.676], [7.886, 0.722, 15.951], [5.82, 1.147, 14.403], [1.296, 5.212, 16.627], [4.66, 9.872, 14.814], [8.753, 0.344, 17.986], [7.343, 7.678, 16.138], [7.565, 4.872, 12.24], [5.477, 4.493, 12.213], [1.409, 9.636, 19.651], [3.968, 2.313, 16.117], [0.272, 1.736, 12.169], [2.763, 4.386, 15.436], [7.933, 4.284, 16.305], [5.543, 7.931, 14.419], [5.942, 9.757, 16.589], [3.951, 9.518, 20.166]]}, "structure_after_r2SCAN": {"cell_angstrom": [10.5, 10.5, 29.0], "elements": "O O O O O Si Si O Si Si Si O Si Si O O O Si O Si Si O O Si Si Si O O O O O Si O O O O O O O O Si O O O Si O O O O O O O O Si O O O Si Si O Si Si Si O Si O Si O O O O O Hf O O O Hf O Hf O O O O O O O Hf O O O Hf Hf O O O O Hf O O O O O O Hf Hf O Hf O Hf O O Hf O O Hf Hf O O Hf O Hf O Hf O Hf O Hf O O Hf O Hf O O Hf O O O O O O O Hf Hf O Gd O Gd Gd O O Gd O Gd O Gd O O O Gd Gd O O O", "tags": "10101100000011110010110100110001001100111010000101011100101101001011011021122222121211221221222121211111111222211122211221121112221212122121121111111111111111111111", "positions_angstrom": [[9.995, 9.69, 12.705], [6.463, 9.793, 5.127], [8.6, 7.258, 11.006], [7.145, 3.904, 5.508], [6.322, 8.0, 11.983], [9.325, 0.907, 8.94], [5.062, 9.721, 5.965], [4.737, 3.018, 6.051], [2.286, 0.317, 6.044], [1.471, 7.931, 7.313], [6.609, 5.971, 8.4], [3.157, 4.156, 7.781], [1.025, 6.297, 12.875], [8.795, 5.689, 11.467], [1.214, 7.848, 8.916], [3.299, 4.716, 17.708], [5.326, 6.929, 8.025], [5.747, 4.28, 6.242], [1.057, 7.279, 14.131], [3.699, 2.698, 7.24], [0.136, 0.14, 11.583], [4.937, 2.926, 10.982], [3.79, 0.089, 5.408], [4.924, 7.895, 12.794], [8.681, 3.822, 6.076], [6.807, 9.943, 8.394], [9.958, 10.426, 10.067], [3.314, 8.33, 10.218], [4.597, 8.189, 5.855], [6.177, 4.528, 7.793], [0.676, 4.201, 8.42], [3.987, 2.108, 10.008], [8.748, 3.639, 7.695], [8.982, 10.395, 5.188], [10.02, 5.611, 12.549], [6.578, 6.201, 10.009], [1.889, 9.407, 6.756], [8.011, 6.479, 7.679], [9.655, 2.346, 9.602], [7.677, 0.739, 8.864], [2.18, 4.26, 9.051], [4.516, 2.015, 8.459], [4.227, 6.519, 12.473], [9.978, 0.842, 7.404], [9.97, 1.032, 5.788], [5.452, 10.163, 7.504], [8.366, 7.775, 5.365], [2.528, 2.938, 9.955], [2.732, 6.909, 7.061], [1.338, 7.1, 11.503], [0.962, 0.732, 5.18], [6.1, 2.957, 16.32], [3.881, 0.532, 10.444], [2.112, 7.212, 10.104], [9.45, 2.54, 5.428], [2.49, 1.681, 6.918], [4.039, 9.29, 12.433], [7.912, 9.303, 5.706], [3.187, 9.722, 11.069], [6.737, 8.897, 9.63], [9.066, 6.73, 6.42], [7.091, 7.692, 10.628], [4.341, 6.862, 6.716], [4.889, 5.607, 5.811], [5.126, 2.836, 14.993], [9.337, 5.275, 5.738], [9.699, 3.813, 8.98], [1.69, 10.115, 11.393], [0.046, 7.358, 6.75], [2.546, 5.668, 9.774], [9.226, 4.853, 10.123], [7.828, 9.237, 7.34], [8.898, 9.915, 22.011], [0.899, 6.256, 19.156], [5.813, 6.058, 16.495], [-0.489, 1.165, 21.732], [6.229, 8.165, 23.102], [5.078, 2.915, 23.541], [3.638, 2.913, 22.022], [2.27, 9.907, 23.484], [8.497, 8.252, 17.846], [-0.174, 6.416, 23.547], [8.725, 6.677, 15.73], [5.078, 6.418, 23.541], [5.137, 4.186, 14.141], [8.499, 4.895, 17.684], [6.23, 4.666, 23.107], [2.269, 6.41, 23.495], [3.042, 1.079, 17.721], [-0.489, 4.664, 21.735], [8.895, 2.916, 22.014], [1.942, 8.089, 19.218], [2.233, 1.164, 21.536], [4.758, 4.663, 21.725], [2.27, 2.906, 23.5], [1.75, 4.884, 13.246], [8.897, 6.416, 22.01], [1.086, 2.895, 18.999], [-0.174, 2.913, 23.551], [6.206, 9.839, 19.723], [3.504, 2.896, 19.817], [0.177, 10.868, 16.54], [8.729, 9.93, 19.893], [4.53, 2.925, 17.92], [9.894, 6.441, 17.448], [5.589, 1.401, 18.592], [9.784, 9.84, 18.057], [4.76, 8.162, 21.716], [3.641, 6.411, 22.021], [2.236, 8.151, 21.536], [7.517, 2.919, 23.479], [7.323, 8.109, 19.485], [5.744, 4.272, 18.643], [3.422, 8.123, 17.932], [0.978, 8.161, 23.121], [0.976, 4.66, 23.127], [7.486, 4.665, 21.522], [1.149, 2.96, 15.12], [4.839, 6.334, 18.206], [7.486, 1.169, 21.522], [6.227, 1.166, 23.105], [8.708, 6.454, 19.886], [2.055, 1.225, 19.508], [7.517, 9.916, 23.472], [2.056, 4.651, 19.378], [8.567, 2.962, 14.721], [7.378, 1.07, 19.454], [2.234, 4.653, 21.543], [-0.173, 9.913, 23.548], [3.643, 9.912, 22.013], [2.208, 10.548, 14.807], [0.978, 1.161, 23.123], [8.435, 9.652, 15.273], [-0.486, 8.166, 21.727], [7.538, 4.767, 19.428], [5.078, 9.915, 23.535], [7.518, 6.419, 23.474], [8.264, 2.892, 19.881], [7.488, 8.163, 21.52], [3.374, 6.342, 19.864], [6.211, 6.414, 19.666], [4.756, 1.165, 21.72], [1.76, 1.399, 16.099], [4.771, 9.874, 18.302], [5.87, 8.159, 17.997], [0.07, 9.178, 14.664], [0.539, 8.236, 17.598], [10.32, 3.322, 13.41], [7.651, 1.146, 15.635], [5.606, 1.508, 14.212], [0.732, 5.442, 16.515], [4.349, 10.241, 14.562], [8.305, 0.789, 17.731], [6.943, 8.139, 15.989], [7.595, 5.008, 12.29], [5.436, 4.728, 12.001], [0.879, 10.076, 19.308], [3.685, 2.669, 15.802], [0.118, 1.662, 12.132], [2.386, 4.814, 15.396], [7.549, 4.784, 15.656], [5.319, 8.248, 14.324], [5.526, 10.185, 16.398], [3.387, 9.97, 19.872]]}, "run_times": ["melt and quench of 2 cells with the learned potential PET-MAD, 64 runs (164 atoms): 2,354 to 4,982 s each on 4 vCPUs (AMD EPYC, Intel Xeon).", "r²SCAN relaxation in VASP, 128 runs (164 atoms): 1,077 to 14,718 s each on 16 vCPUs (AMD EPYC, Intel Xeon).", "HSE06 single point in VASP, 4 runs (164 atoms): 1,086 to 1,858 s each on 16 vCPUs (AMD EPYC)."]}